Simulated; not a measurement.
{"formula": "Y5Sn3", "space_group": "P6_3/mcm", "property": "relaxed structure and ground state", "method": {"name": "vdW-DF2", "program": "VASP 6.6.1", "in_general": "The crystal is relaxed with density functional theory in VASP, a plane-wave PAW code, using vdW-DF2, a nonlocal van der Waals functional, with spin. DFT starts from a learned potential's guess (PET-MAD or PET-OMat) where that lies near the starting structure, and from the starting structure too where the guess goes far. A few collinear magnetic orders are tried wherever a moment survives, and the relaxation keeps the starting symmetry unless such an order lowers it. All this is at 0 K, for perfectly ordered crystals, without zero-point energy, spin–orbit coupling or a Hubbard U. VASP gives the energies, forces and stresses, and our own optimiser moves the atoms and the cell, with the stress corrected for the finite cutoff."}, "values": {"volume_Å3_per_atom": 30.24, "density_g_per_cm3": 5.5, "formation_energy_eV_per_atom": -0.625, "band_gap_eV": 0.0, "magnetic_order": "none"}, "structure": {"cell": {"a": 9.117, "c": 6.721}, "sites": [["Y", "4d", "1/3", "2/3", 0], ["Y", "6g", 0.2369, 0, 0.25], ["Sn", "6g", 0.6065, 0, 0.25]], "relaxed_in": "vdW-DF2", "starting_structure": "a measured one from the Crystallography Open Database", "before_relaxation": {"space_group": "P6_3/mcm", "cell": {"a": 8.902, "c": 6.536}, "sites": [["Y", "4d", "1/3", "2/3", 0], ["Y", "6g", 0.25, 0, 0.25], ["Sn", "6g", 0.61, 0, 0.25]]}}, "measured": ["Measured at an unlisted temperature: a = 8.902 Å and c = 6.536 Å (Acta Chemica Scandinavica 18, 2394, 1964; COD 1527516). The relaxed volume is 7.9% larger. In the measured cell, the relaxed fractional coordinates put every atom within 0.12 Å of its measured place."], "notes_on_the_results": {"notes": ["Relaxed Y₅Sn₃: space group P6_3/mcm, 16 atoms in the primitive cell, 30.24 Å³ per atom, 5.50 g/cm³", "Neighbours: Y1 has 6 Sn at 3.27 Å and 8 Y (2 at 3.36 and 6 at 3.94 Å). Y2 has 5 Sn (2 at 3.13, 1 at 3.37 and 2 at 3.65 Å) and 10 Y (2 at 3.74, 4 at 3.94 and 4 at 3.99 Å). Sn has 9 Y at 3.13 to 3.65 Å. The shortest Sn–Sn distance is 3.88 Å.", "Formation energy: −0.625 eV per atom, from hcp Y (space group P6_3/mmc) and grey Sn (space group Fd-3m).", "Magnetism: no moments. No lower state came from starting with parallel spins.", "Band gap (vdW-DF2): none, so it is a metal. The density of states at the Fermi level, averaged over about 0.1 eV, is 0.60 per eV per atom."]}, "run_times": {"this_calculation": ["VASP, vdW-DF2 single point, 4 runs (16 atoms): from 1.8 min (12 k-points, spin-polarised, light settings) to 5.3 min (80 k-points, spin-polarised, light settings) on 32 vCPUs, summing to 14 min.", "The learned potential PET-OMat, finite-difference Hessian to precondition DFT's relaxation (16 atoms): 9 s on 4 vCPUs (AMD EPYC).", "VASP, vdW-DF2 relaxation, with its SCF unconverged (16 atoms, 80 k-points): 42 min on 32 vCPUs (Intel Xeon).", "VASP, check of an input that wasn't run, unfinished: 2 s on 32 vCPUs (Intel Xeon).", "VASP, vdW-DF2 relaxation (16 atoms, 80 k-points, 5 steps): 43 min on 32 vCPUs (AMD EPYC).", "VASP, vdW-DF2 single point with band energies (16 atoms, 150 k-points, bands at 35 k-points): 30 min on 32 vCPUs (AMD EPYC).", "Together these used 69 vCPU-hours."]}}